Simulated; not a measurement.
{"material": "amorphous Ho₀.₈Sn₀.₂O₁.₆ on 4H-SiC", "family": "amorphous insulators on GaN and silicon carbide", "design": {"channel": "4H-SiC", "host": "Ho", "guest": "Sn", "share": 0.2, "nitrogen": 0}, "what": "one cell of amorphous Ho₀.₈Sn₀.₂O₁.₆", "formula": "Ho32Sn8O64", "method": "Quenched from the melt with the learned potential PET-MAD, which also gave the vibrations, and relaxed with its cell in r²SCAN (our DFT code). The gap with vibrations is from one snapshot, so its difference from the gap at rest is noisy. A gap is at Γ. It passes over one filled level for every 20 anions, and up to as many empty ones that are spread over fewer than ten atoms. The optical permittivity is from r²SCAN in VASP.", "check_against_measurements": {"summary": "Barriers for holes were compared with 18 photoemission values from three groups, mostly of simple oxides on GaN. A change of insulator within one group's values was 0.63 eV off, against 1.03 eV for predicting no change, but among the metal oxides alone it was hardly better than predicting no change. Barriers for electrons failed the same check (1.6 eV off, no better than no change), and oxynitrides, the interface's own dipole and the other properties are unchecked.", "properties": {"barrier for holes": {"bar": "missed, with an error in a change of 0.63 eV, where 0.5 was allowed and predicting no change gives 1.03", "least_change_taken_as_resolved": "0.65 eV"}}, "failed": {"barrier for electrons": "an error in a change of 1.63 eV, against a bar of 0.50 and 1.60 for predicting no change"}}, "known_limit": "Against 12 measured cases on GaN and SiC, ten of this method's conduction edges were within about 0.8 eV, as often high as low. MgO's was about 3 eV too low, and that of an oxide of Al and Ti 1.5 eV too high. So a change in the barrier for electrons between insulators was no better than predicting none. Where our DFT code holds a lanthanide's 4f shell in the core, it uses pslibrary's PAW files with an added f projector. That projector was set by agreement with VASP, so a repeat in VASP isn't wholly independent.", "caveats": ["The learned potential treated Ho as Y. DFT has Ho with its 4f shell in the core, so the edges leave out any 4f levels.", "By our own rule, a cell is partly crystallised if its cations' strongest Bragg peak is over half a perfect crystal's. Glassy ones have 0.15 to 0.4 of it, and some lie between.", "The hybrid's gaps of these glasses can miss those of real films by about 2 eV either way. Silica's is 9.9 eV against a measured 8.9 (Afanas'ev and Stesmans, 2000), and MgO's barriers on GaN are 2.3 eV for holes and 0.1 for electrons, against a measured 1.2 and 2.8 (Supardan and colleagues, 2019)."], "quench_ps": 13.8, "partly_crystallised": false, "density_g_cm3": 7.749, "optical_permittivity_zz": 3.683, "gap_ev": {"r2scan": 2.948, "hse06": 3.977, "dielectric_dependent_pbe0": 4.912, "dielectric_dependent_pbe0_with_vibrations": 4.68}, "cations": {"Ho": {"anions_around": 6.156, "median_bond_angstrom": 2.267}, "Sn": {"anions_around": 5.25, "median_bond_angstrom": 2.024}}, "largest_force_left_ev_angstrom": 0.06, "structure_from_learned_potential": {"lattice_angstrom": [[11.673, 0.0, 0.0], [0.0, 11.673, 0.0], [0.0, 0.0, 11.673]], "sites_fractional": [["O", 0.7204, 0.319, 0.0226], ["O", 0.0838, 0.3084, 0.5145], ["O", 0.8076, 0.8305, 0.2519], ["O", 0.9975, 0.141, 0.0854], ["O", 0.9167, 0.6793, 0.7123], ["O", 0.5013, 0.2173, 0.056], ["Sn", 0.5333, 0.3504, 0.9532], ["Sn", 0.0716, 0.0011, 0.9871], ["Ho", 0.4067, 0.6619, 0.3235], ["O", 0.5336, 0.9661, 0.417], ["Ho", 0.7084, 0.0698, 0.7324], ["O", 0.793, 0.2369, 0.7721], ["O", 0.0066, 0.9029, 0.3929], ["Ho", 0.9403, 0.57, 0.5657], ["Ho", 0.3227, 0.8586, 0.8907], ["O", 0.5489, 0.7811, 0.6572], ["Ho", 0.1386, 0.7606, 0.1139], ["Sn", 0.5933, 0.0231, 0.0369], ["O", 0.1188, 0.9101, 0.8326], ["O", 0.9733, 0.6898, 0.2047], ["Ho", 0.4907, 0.3874, 0.401], ["Ho", 0.6303, 0.8974, 0.2707], ["Ho", 0.5866, 0.6981, 0.0184], ["O", 0.222, 0.9308, 0.0526], ["O", 0.8861, 0.4914, 0.3181], ["O", 0.5433, 0.3149, 0.7905], ["Ho", 0.8841, 0.0298, 0.2497], ["O", 0.2026, 0.106, 0.9179], ["O", 0.8112, 0.9085, 0.6859], ["O", 0.5989, 0.5072, 0.973], ["Ho", 0.9011, 0.9831, 0.5374], ["O", 0.8061, 0.6781, 0.4557], ["O", 0.4821, 0.0138, 0.1811], ["O", 0.396, 0.427, 0.5643], ["Sn", 0.1085, 0.2085, 0.1946], ["O", 0.6523, 0.866, 0.0751], ["Ho", 0.2174, 0.4145, 0.6153], ["O", 0.2745, 0.9817, 0.475], ["O", 0.0532, 0.6779, 0.4565], ["Ho", 0.1809, 0.2959, 0.8931], ["O", 0.0804, 0.3683, 0.2471], ["O", 0.5537, 0.0801, 0.6277], ["O", 0.2224, 0.7083, 0.954], ["Ho", 0.4474, 0.9097, 0.5793], ["Ho", 0.6939, 0.5859, 0.3107], ["Ho", 0.4674, 0.6091, 0.6078], ["Ho", 0.7011, 0.3901, 0.6876], ["O", 0.3681, 0.4815, 0.2827], ["O", 0.1657, 0.4795, 0.9165], ["O", 0.052, 0.4715, 0.6893], ["Ho", 0.9568, 0.2635, 0.6678], ["O", 0.9777, 0.7205, 0.9528], ["Ho", 0.9466, 0.8389, 0.8104], ["Ho", 0.2707, 0.4376, 0.1395], ["O", 0.8202, 0.1411, 0.5772], ["O", 0.3325, 0.9432, 0.7235], ["O", 0.8213, 0.4795, 0.8381], ["O", 0.5411, 0.575, 0.4308], ["O", 0.4471, 0.9854, 0.9532], ["O", 0.2268, 0.2645, 0.0794], ["O", 0.5375, 0.2084, 0.3338], ["O", 0.257, 0.2564, 0.7208], ["Ho", 0.8537, 0.1908, 0.9411], ["Ho", 0.7132, 0.7217, 0.717], ["O", 0.1516, 0.5708, 0.1479], ["O", 0.3774, 0.4332, 0.9735], ["O", 0.3582, 0.738, 0.4946], ["Sn", 0.925, 0.7539, 0.3585], ["O", 0.6366, 0.5603, 0.6754], ["Ho", 0.9972, 0.5524, 0.8568], ["Sn", 0.769, 0.4844, 0.999], ["O", 0.9923, 0.9085, 0.1146], ["Sn", 0.9966, 0.517, 0.1913], ["O", 0.5599, 0.717, 0.2316], ["O", 0.3085, 0.5646, 0.7206], ["O", 0.0124, 0.2519, 0.8464], ["O", 0.0561, 0.0817, 0.6074], ["Ho", 0.4462, 0.2455, 0.6392], ["O", 0.3408, 0.2134, 0.4771], ["O", 0.7901, 0.2178, 0.3248], ["Ho", 0.8418, 0.7832, 0.0688], ["O", 0.6874, 0.0848, 0.913], ["Ho", 0.1653, 0.1433, 0.4587], ["O", 0.0173, 0.1507, 0.3325], ["O", 0.7326, 0.742, 0.9], ["O", 0.8549, 0.3959, 0.5633], ["O", 0.7205, 0.0698, 0.1549], ["O", 0.629, 0.4233, 0.2674], ["Ho", 0.6653, 0.1369, 0.4605], ["Ho", 0.6574, 0.2545, 0.1993], ["Ho", 0.4036, 0.0789, 0.3483], ["Ho", 0.3356, 0.089, 0.0698], ["O", 0.7516, 0.6136, 0.1133], ["Ho", 0.1937, 0.0555, 0.734], ["O", 0.6014, 0.304, 0.5474], ["O", 0.2522, 0.7671, 0.2689], ["O", 0.9376, 0.4623, 0.041], ["O", 0.4384, 0.6984, 0.9066], ["Sn", 0.3096, 0.5778, 0.8875], ["Ho", 0.9235, 0.3217, 0.3948], ["O", 0.7738, 0.9906, 0.3995], ["Ho", 0.194, 0.8151, 0.4322], ["O", 0.9189, 0.0093, 0.9035], ["O", 0.2423, 0.1191, 0.2533]]}, "structure_after_r2scan": {"lattice_angstrom": [[11.438, -0.067, -0.006], [-0.067, 11.526, 0.013], [-0.006, 0.013, 11.787]], "sites_fractional": [["O", 0.7204, 0.3212, 0.0221], ["O", 0.0853, 0.3064, 0.5166], ["O", 0.8081, 0.8291, 0.2547], ["O", 0.9978, 0.1468, 0.0837], ["O", 0.9137, 0.686, 0.7139], ["O", 0.5016, 0.2177, 0.0577], ["Sn", 0.5384, 0.3487, 0.9515], ["Sn", 0.0703, 0.0032, 0.9907], ["Ho", 0.4056, 0.6596, 0.3238], ["O", 0.5326, 0.9638, 0.418], ["Ho", 0.7024, 0.0725, 0.7326], ["O", 0.7938, 0.2385, 0.771], ["O", 0.0069, 0.9022, 0.3984], ["Ho", 0.9351, 0.574, 0.571], ["Ho", 0.3198, 0.8633, 0.8875], ["O", 0.5414, 0.7817, 0.6615], ["Ho", 0.1409, 0.7606, 0.1092], ["Sn", 0.5966, 0.024, 0.0387], ["O", 0.1108, 0.9151, 0.8347], ["O", 0.9784, 0.6901, 0.205], ["Ho", 0.4897, 0.3855, 0.4017], ["Ho", 0.6287, 0.8972, 0.2714], ["Ho", 0.5871, 0.699, 0.0232], ["O", 0.2242, 0.9278, 0.0503], ["O", 0.8856, 0.49, 0.311], ["O", 0.5438, 0.313, 0.7894], ["Ho", 0.8849, 0.0297, 0.2546], ["O", 0.2104, 0.1034, 0.9203], ["O", 0.8019, 0.91, 0.6908], ["O", 0.6021, 0.5113, 0.9625], ["Ho", 0.8949, 0.9759, 0.5406], ["O", 0.8049, 0.6755, 0.4528], ["O", 0.4837, 0.0118, 0.1826], ["O", 0.3951, 0.4253, 0.5624], ["Sn", 0.1102, 0.2101, 0.1955], ["O", 0.6558, 0.8665, 0.0786], ["Ho", 0.2157, 0.4157, 0.6204], ["O", 0.2741, 0.978, 0.4711], ["O", 0.0538, 0.6719, 0.4564], ["Ho", 0.1829, 0.2928, 0.894], ["O", 0.0858, 0.3712, 0.2486], ["O", 0.5498, 0.079, 0.6254], ["O", 0.2141, 0.709, 0.9412], ["Ho", 0.4419, 0.9106, 0.5789], ["Ho", 0.6937, 0.5873, 0.3078], ["Ho", 0.4684, 0.608, 0.6026], ["Ho", 0.702, 0.3902, 0.6864], ["O", 0.3667, 0.4792, 0.2853], ["O", 0.1668, 0.4762, 0.9076], ["O", 0.0513, 0.4798, 0.6883], ["Ho", 0.9554, 0.2564, 0.6632], ["O", 0.9762, 0.7232, 0.9578], ["Ho", 0.9351, 0.8417, 0.8192], ["Ho", 0.278, 0.4368, 0.1377], ["O", 0.8165, 0.1358, 0.5805], ["O", 0.326, 0.9487, 0.7211], ["O", 0.8269, 0.4806, 0.8361], ["O", 0.542, 0.5748, 0.4288], ["O", 0.4487, 0.9851, 0.955], ["O", 0.2288, 0.2646, 0.0793], ["O", 0.5377, 0.2075, 0.333], ["O", 0.257, 0.2583, 0.7226], ["Ho", 0.8538, 0.1912, 0.9389], ["Ho", 0.7071, 0.7251, 0.724], ["O", 0.1584, 0.5704, 0.1375], ["O", 0.3809, 0.4347, 0.9747], ["O", 0.3578, 0.7354, 0.4921], ["Sn", 0.9272, 0.7506, 0.3576], ["O", 0.6408, 0.5618, 0.6702], ["Ho", 0.0025, 0.56, 0.8547], ["Sn", 0.7734, 0.4889, 0.9953], ["O", 0.9956, 0.9119, 0.1224], ["Sn", 0.0009, 0.5166, 0.1876], ["O", 0.5592, 0.7156, 0.2303], ["O", 0.3157, 0.5636, 0.7211], ["O", 0.0191, 0.2324, 0.8366], ["O", 0.0522, 0.0788, 0.6051], ["Ho", 0.4438, 0.2446, 0.6378], ["O", 0.3425, 0.2084, 0.4768], ["O", 0.7905, 0.2183, 0.3287], ["Ho", 0.843, 0.787, 0.0735], ["O", 0.6854, 0.0907, 0.9123], ["Ho", 0.1638, 0.1394, 0.4596], ["O", 0.0186, 0.1536, 0.3323], ["O", 0.7349, 0.7458, 0.9035], ["O", 0.8558, 0.3946, 0.5618], ["O", 0.7244, 0.0714, 0.1563], ["O", 0.6271, 0.4233, 0.2663], ["Ho", 0.6632, 0.1358, 0.4606], ["Ho", 0.6592, 0.2553, 0.2011], ["Ho", 0.4024, 0.0755, 0.3479], ["Ho", 0.3378, 0.0876, 0.0723], ["O", 0.7526, 0.6144, 0.1131], ["Ho", 0.1853, 0.0602, 0.7379], ["O", 0.6019, 0.3036, 0.5476], ["O", 0.2519, 0.7666, 0.2669], ["O", 0.9427, 0.4611, 0.0379], ["O", 0.4374, 0.7039, 0.9146], ["Sn", 0.3119, 0.579, 0.886], ["Ho", 0.9261, 0.3263, 0.3953], ["O", 0.7728, 0.989, 0.4009], ["Ho", 0.1941, 0.8114, 0.4289], ["O", 0.9098, 0.0058, 0.9169], ["O", 0.2427, 0.115, 0.2509]]}, "run_times": ["r²SCAN and HSE06 on the channel's crystal in our DFT code (8 atoms): 8 s on 16 vCPUs (Intel Xeon).", "melt, quench and vibrations of the glass with PET-MAD, 6 runs (104 atoms): 1,401 to 1,928 s each on 4 vCPUs (AMD EPYC).", "r²SCAN relaxation of the glass in our DFT code, 6 runs (104 atoms): 164 to 677 s each on 16 vCPUs (AMD EPYC, Intel Xeon).", "levels of the glass in our DFT code, once with HSE06 and twice with dielectric-dependent PBE0, 6 runs (104 atoms): 376 to 603 s each on 16 vCPUs (Intel Xeon).", "melt and quench of the insulator on the channel with PET-MAD, 10 runs (271 atoms): 917 to 2,056 s each on 16 vCPUs (AMD EPYC).", "r²SCAN relaxation of the stack in our DFT code, 10 runs (367 atoms): 261 to 709 s each on 16 vCPUs (AMD EPYC, Intel Xeon)."]}